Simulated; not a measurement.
{"step": "Si–H + H′₂ → Si–H′ + HH′", "site": "a dangling bond on Si, backed by three C", "place": "0.9 Å into the 4H-SiC from interface 1, the Si face, (0001), of 4H-SiC under Al₂O₃", "stack": "Al₂O₃ on 4H-SiC(0001)", "series": ["the step X–H + H′₂ → X–H′ + HH′ (X is the site's own atom), at the dangling bonds in a stack of Al₂O₃ on 4H-SiC(0001)"], "model": "The clean cell has 285 atoms and is 11.1 × 11.1 Å in the plane. It repeats 12 Å of 4H-SiC and 12 Å of amorphous Al₂O₃, with no vacuum. The cell is a periodic stack of 12 Å of 4H-SiC(0001), at its own r²SCAN lattice in the plane, and 12 Å of amorphous Al₂O₃, of about 3.1 g/cm³. The channel's two faces have 13 Si–O, 7 C–Al, 6 C–O, 2 C–H and 2 Si–H bonds. The film has just enough oxygen to close every shell. The learned potentials NEP89 and PET-MAD melted the film and cooled it over about 90 ps, with restraints that kept the faces' chosen bonds, the layers and a small dipole, and kept it from crystallising. It was chosen from several such quenches for a clean gap and a weak field in the channel, in r²SCAN. r²SCAN made and undid 12 defects in it, to let it settle, and relaxed its atoms and its period. A real interface has many local structures, and this is only one model. The disorder of so small a cell leaves a built-in field of about 0.9 V/nm in the film, in HSE06, which shifts its levels with depth.", "method": "Plane-wave PAW DFT in our DFT code, with waves that fade out about a cutoff of 510 eV and end at 561, the one k-point (¼, ¼, ¼) and 0.01 eV of Gaussian smearing. A model of springs sketched routes for this step, with its possible partners and the sides from which they meet. PET-MAD and another learned potential followed those, and proposed 2 routes. The meta-GGA r²SCAN took a single point at each one's top, and relaxed the ends of the lowest 1, with all atoms free in a fixed lattice. It ran a climbing-image nudged elastic band of five inner images on 1 of them. The screened hybrid HSE06 then relaxed that route's ends and band again. The values in the double range-separated hybrid HISS are single points on HSE06's structures. The values in r²SCAN+rVV10 and the GGA RPBE are single points on r²SCAN's structures. The periodic images of each stage's fitted dipole are removed by this study's own model of layered dielectrics. Every functional's start, top and end were solved with a search for lower electronic states. This is one step at one site of one model, and another mechanism can be lower. The energies have no vibrations, tunnelling or temperature.", "known_errors": "Against 10 measured activation energies of H₂'s reaction with dangling bonds and of the H's loss, with zero-point terms, HSE06 was 0.35 eV off on average (16% of their size). That missed our marks, but beat predicting no change between like cases. The others' mean misses were: HISS 0.36 eV (17%), r²SCAN 0.39 eV (18%). At the Si and Ge of a channel, its barriers counted from H₂ in the gas were on average 0.33 eV too low (21%), and its energies to free an H atom 0.48 eV too high (18%). Some of the measured barriers count from H₂ dissolved in the oxide, which could move that first error by 0.1 eV (6%) either way. Those are all in Si, SiGe, SiC or SiO₂, and no other material's, passivant's or step's energy was checked. In 162 cases drawn at random, a wider search from another seed found a top over 0.1 eV lower in r²SCAN for 11, by up to 1.05 eV (65% of its barrier). In 124 cases, VASP's r²SCAN barrier on the same structures differed by 0.01 eV on average (0.9%).", "conventions": "The reaction energy is the end's less the start's. Each is this route's own local minimum, with the reactants or the products side by side, and their lowest form can lie well under it. Atoms keep their numbers in the clean stack, but for added ones and the site's own H, which follow those, and z runs across the layers. Each near atom is given in one periodic image, so a bond may cross the cell's edge. An IAO charge is an atom's charge in our DFT code's intrinsic atomic orbitals.", "bonds_in_HSE06": {"broken": ["Si136–H286", "H287–H288"], "formed": ["Si136–H287", "H286–H288"]}, "barrier_eV": {"HSE06": 1.87, "HISS": 2.06, "r²SCAN": 1.83, "r²SCAN+rVV10": 1.82, "RPBE": 1.72}, "reverse_barrier_eV": {"HSE06": 1.87, "HISS": 2.05, "r²SCAN": 1.83, "r²SCAN+rVV10": 1.81, "RPBE": 1.71}, "reaction_energy_eV": {"HSE06": 0.0, "HISS": 0.01, "r²SCAN": 0.01, "r²SCAN+rVV10": 0.01, "RPBE": 0.01}, "eV over the neutral passivated site alone and H₂ in the gas": {"start": {"HSE06": 1.2, "HISS": 1.14, "r²SCAN": 1.17, "r²SCAN+rVV10": 1.07, "RPBE": 1.61}, "top": {"HSE06": 3.07, "HISS": 3.2, "r²SCAN": 3.01, "r²SCAN+rVV10": 2.89, "RPBE": 3.33}, "end": {"HSE06": 1.2, "HISS": 1.15, "r²SCAN": 1.18, "r²SCAN+rVV10": 1.08, "RPBE": 1.62}}, "agreement_of_the_functionals": {"spread_of_the_barrier": "0.34 eV, or 18% of HSE06's barrier", "all_give_the_reaction_energy_one_sign": false}, "paths": {"HSE06": {"distance_along_it_angstrom": [0.0, 0.61, 1.62, 2.56, 3.31, 4.18, 4.95], "uncorrected_energy_eV": [0.0, 0.07, 0.58, 1.87, 0.75, 0.13, 0.0], "lengths_angstrom": {"Si136–H286": [1.46, 1.46, 1.48, 1.68, 2.16, 2.57, 2.73], "Si136–H287": [2.71, 2.75, 2.38, 1.75, 1.51, 1.48, 1.47], "H286–H288": [2.09, 1.74, 1.55, 1.03, 0.75, 0.74, 0.74], "H287–H288": [0.75, 0.74, 0.74, 1.03, 1.52, 1.72, 1.83]}}, "r²SCAN": {"distance_along_it_angstrom": [0.0, 0.82, 1.63, 2.51, 3.29, 4.04, 4.78], "uncorrected_energy_eV": [0.0, 0.15, 0.67, 1.83, 0.69, 0.15, 0.01], "lengths_angstrom": {"Si136–H286": [1.46, 1.46, 1.48, 1.67, 2.2, 2.57, 2.73], "Si136–H287": [2.71, 2.64, 2.36, 1.75, 1.51, 1.48, 1.47], "H286–H288": [2.09, 1.65, 1.51, 1.03, 0.75, 0.74, 0.74], "H287–H288": [0.74, 0.74, 0.75, 1.03, 1.51, 1.68, 1.84]}}}, "hydrogen's_vibrations_in_r²SCAN": {"moving_atoms_with_all_others_held": ["H286", "H287", "H288"], "harmonic_modes_per_cm": {"start": [258, 558, 728, 758, 814, 988, 1124, 2308, 4311], "top": ["1328i", 486, 773, 816, 1223, 1279, 1710, 1950, 2072], "end": [417, 523, 655, 739, 918, 1063, 1095, 2269, 4313]}, "zero_point_energy_to_add_eV": {"barrier": {"H": -0.095, "D": -0.067}, "reverse_barrier": {"H": -0.104, "D": -0.074}, "reaction_energy": {"H": 0.009, "D": 0.006}}}, "rates": {"about": "Estimates as (kT/h) exp(−barrier/kT), with any zero-point term above, and with no entropy or tunnelling. They are for atoms that already lie as at that end, so the supply of a reactant isn't in them. A barrier under 0.15 eV has none, nor has a path with no top between its ends, or an end that is held or that lies over a dip. The isotope ratio is from the harmonic partition functions of the modes above. An error of 0.1 eV is a factor of 18 at 125 °C, and of 6 at 400 °C.", "forward at 125 °C": {"log10_per_second": {"HSE06": -9.5, "HISS": -12.0, "r²SCAN": -9.0, "r²SCAN+rVV10": -8.9, "RPBE": -7.7}, "spread_in_decades": 4.3, "rate_over_that_with_D_for_every_moving_H": 3.1}, "forward at 400 °C": {"log10_per_second": {"HSE06": -0.1, "HISS": -1.6, "r²SCAN": 0.2, "r²SCAN+rVV10": 0.2, "RPBE": 1.0}, "spread_in_decades": 2.6, "rate_over_that_with_D_for_every_moving_H": 2.4}, "reverse at 125 °C": {"log10_per_second": {"HSE06": -9.4, "HISS": -11.7, "r²SCAN": -8.9, "r²SCAN+rVV10": -8.7, "RPBE": -7.4}, "spread_in_decades": 4.3, "rate_over_that_with_D_for_every_moving_H": 3.2}, "reverse at 400 °C": {"log10_per_second": {"HSE06": -0.1, "HISS": -1.4, "r²SCAN": 0.2, "r²SCAN+rVV10": 0.4, "RPBE": 1.1}, "spread_in_decades": 2.5, "rate_over_that_with_D_for_every_moving_H": 2.4}}, "electrons_in_HSE06": {"gap of 4H-SiC, eV": 3.13, "start": {"iao_charges": {"H286": -0.13, "H287": 0.01, "H288": 0.06, "Si136": 0.94}}, "top": {"iao_charges": {"H286": -0.15, "H287": -0.17, "H288": 0.14, "Si136": 1.07}, "localised orbitals over the valence edge of 4H-SiC": [{"eV": -0.03, "spin": "both", "filling": 1.0, "largest_shares": {"H287": 0.18, "H286": 0.17, "C121": 0.1, "C133": 0.09}}]}, "end": {"iao_charges": {"H286": 0.07, "H287": -0.14, "H288": 0.01, "Si136": 0.95}}}, "ends_in_HSE06": {"start": [{"atom": "H286", "bonds_angstrom": {"Si136": 1.465}}, {"atom": "H287", "bonds_angstrom": {"H288": 0.746}}, {"atom": "H288", "bonds_angstrom": {"H287": 0.746}}, {"atom": "Si136", "bonds_angstrom": {"H286": 1.465, "C133": 1.868, "C121": 1.881, "C122": 1.886}, "bond_angles_degrees": [103.6, 108.5, 108.8, 111.0, 112.2, 112.4]}], "end": [{"atom": "H286", "bonds_angstrom": {"H288": 0.745}}, {"atom": "H287", "bonds_angstrom": {"Si136": 1.47}}, {"atom": "H288", "bonds_angstrom": {"H286": 0.745}}, {"atom": "Si136", "bonds_angstrom": {"H287": 1.47, "C121": 1.863, "C133": 1.873, "C122": 1.894}, "bond_angles_degrees": [99.5, 109.0, 110.4, 112.0, 112.5, 112.9]}]}, "near_atoms_in_HSE06_angstrom": {"start": {"H288": [1.04, -1.09, 0.62], "H287": [0.46, -1.54, 0.48], "H286": [-0.59, -0.05, -0.16], "Si136": [-0.48, -0.12, -1.62], "O213": [-1.66, 0.68, 1.67], "C122": [1.27, 0.38, -2.12], "O226": [1.11, -0.2, 2.58], "Al200": [-0.22, 0.92, 2.64], "O152": [2.8, -0.69, 0.14], "O153": [1.88, 2.12, 0.14], "Al264": [-2.44, -0.89, 1.28], "C121": [-0.86, -1.88, -2.16], "O191": [-1.12, -1.92, 1.95], "C133": [-1.76, 1.1, -2.22], "Si137": [2.58, -0.82, -1.54], "Si138": [1.7, 2.1, -1.54], "Al273": [0.59, -1.89, 2.43], "O163": [-1.46, 2.74, 0.02], "O165": [-2.51, -2.26, 0.05], "O155": [0.33, -3.48, 0.08], "Si140": [0.4, -3.15, -1.55], "Al268": [3.19, 1.08, 1.05], "Si148": [-1.34, 2.82, -1.56], "Al201": [-2.63, 2.15, 1.19], "O189": [0.35, 2.66, 2.49], "Al217": [-1.44, -3.6, 1.21], "Al274": [1.62, 3.52, 1.44], "O238": [2.17, -2.87, 2.1], "Al197": [3.79, -2.16, 0.96], "Si106": [-0.87, -1.86, -4.05]}, "top, those over 0.1 Å from the start": {"H288": [0.0, 0.0, 0.0], "H287": [0.21, -0.99, -0.18], "H286": [-0.22, 0.97, -0.29], "Si136": [-0.38, -0.1, -1.57], "O226": [1.07, -0.26, 2.4], "O155": [0.37, -3.36, 0.12]}, "end, those over 0.1 Å from the start": {"H288": [0.49, 0.79, 0.69], "H287": [-0.63, -0.38, -0.17], "H286": [-0.01, 1.34, 0.6], "O213": [-1.77, 0.72, 1.72], "O226": [1.06, -0.3, 2.53], "O152": [2.71, -0.7, 0.16], "O153": [2.01, 2.25, 0.11], "Al273": [0.55, -2.0, 2.42], "O155": [0.37, -3.3, 0.09]}}, "run_times": ["r²SCAN relaxation in our DFT code (285 atoms): 49 s on 16 vCPUs (AMD EPYC).", "r²SCAN single point with a search for lower states in our DFT code, 4 runs (285 to 287 atoms): 80 to 251 s each on 16 vCPUs (AMD EPYC, Intel Xeon).", "sketches of the reaction's routes from a model of springs: 4 s on 2 vCPUs (AMD EPYC).", "searches for saddles and their ends with a learned potential, and not DFT (287 atoms): 37 s on one shared H100.", "r²SCAN single point in our DFT code, 2 runs (287 atoms): 50 to 103 s each on 16 vCPUs (Intel Xeon).", "r²SCAN relaxation of a reaction's end in our DFT code, 2 runs (287 atoms): 48 to 115 s each on 16 vCPUs (AMD EPYC, Intel Xeon).", "search of the reaction's routes with the learned potential PET-MAD (287 atoms): 809 s on 16 vCPUs (Intel Xeon).", "r²SCAN elastic band in our DFT code (287 atoms): 1,287 s on 16 vCPUs (Intel Xeon).", "HSE06 relaxation in our DFT code (285 atoms): 221 s on 16 vCPUs (AMD EPYC).", "HSE06 single point with a search for lower states in our DFT code (285 atoms): 33 s on one H200.", "HSE06 relaxation of a reaction's end in our DFT code, 2 runs (287 atoms): 272 to 963 s each on 16 vCPUs (AMD EPYC, Intel Xeon).", "HSE06 elastic band in our DFT code (287 atoms): 1,699 s on 32 vCPUs (AMD EPYC).", "HSE06 single point with a search for lower states in our DFT code, 3 runs (287 atoms): 407 to 818 s each on 32 vCPUs (AMD EPYC, Intel Xeon).", "HISS single point with a search for lower states in our DFT code, 3 runs (287 atoms): 485 to 560 s each on 32 vCPUs (AMD EPYC, Intel Xeon).", "HISS single point with a search for lower states in our DFT code (285 atoms): 75 s on one H200.", "RPBE single point with a search for lower states in our DFT code, 4 runs (285 to 287 atoms): 59 to 96 s each on 16 vCPUs (AMD EPYC, Intel Xeon, Intel Xeon 6975P-C).", "r²SCAN+rVV10 single point with a search for lower states in our DFT code, 4 runs (285 to 287 atoms): 79 to 332 s each on 16 vCPUs (AMD EPYC, Intel Xeon, Intel Xeon 6975P-C).", "r²SCAN displacements of hydrogen in our DFT code, 3 runs (287 atoms): 374 to 594 s each on 16 vCPUs (AMD EPYC, Intel Xeon)."]}